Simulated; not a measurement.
{"formula": "SiC", "space_group": "R3m", "property": "point defect", "of": {"defect": "interstitial C"}, "method": {"name": "HSE06 supercell at one k-point, with the atoms held where r²SCAN left them after a search in PBEsol, and corrected for its size", "program": "VASP 6.6.1, with our DFT code for the band gap and the permittivities, and pydefect 0.10.1 for the correction"}, "notes": ["Charges from +4 to −2 were calculated, in a supercell of 144 atoms whose images lie 9.2 Å apart. There, at one mean-value k-point, away from Γ, VASP relaxed 30 defect structures with PBEsol, and then, with r²SCAN, the best at each charge that the defect held. A relaxation stops, often at its first step in the second functional, once it is predicted to gain under 4 meV more in the first or 8 meV in the second, and that gain is counted. One that runs out of steps may have up to 50 meV left. The size correction (after Kumagai and Oba) uses a static permittivity of 9.8 to 10.1 by axis.", "Each charge's spin was chosen at a k-point that splits degenerate levels, and in PBEsol unless another came close there, so a higher one may be the true one. Only its likeliest places were calculated, so a lower one may have been missed. Only the nearest neighbours are listed, so longer bonds may be left out.", "The remaining notes are on the crystal's structure and ground state.", "The gap in r²SCAN is typically 20 to 30% too narrow, by our tests."], "caution": "Some of these results are doubtful; see the notes after them.", "structure": {"cell": {"a": 3.079, "c": 60.41}, "sites": [["Si", "3a", 0, 0, 0], ["Si", "3a", 0, 0, 0.0834], ["Si", "3a", 0, 0, 0.2083], ["Si", "3a", 0, 0, 0.2917], ["Si", "3a", 0, 0, 0.4584], ["Si", "3a", 0, 0, 0.5833], ["Si", "3a", 0, 0, 0.7084], ["Si", "3a", 0, 0, 0.8333], ["C", "3a", 0, 0, 0.0312], ["C", "3a", 0, 0, 0.1146], ["C", "3a", 0, 0, 0.2395], ["C", "3a", 0, 0, 0.3229], ["C", "3a", 0, 0, 0.4896], ["C", "3a", 0, 0, 0.6147], ["C", "3a", 0, 0, 0.7397], ["C", "3a", 0, 0, 0.8646]], "relaxed_in": "r²SCAN", "starting_structure": "a measured one from the Crystallography Open Database"}, "values": {"host_band_gap_eV": 2.61, "stable_charges": null, "transition_levels": [{"charges": "+2/+1", "above_valence_band_eV": 0.89, "below_conduction_band_eV": 1.72}, {"charges": "+1/0", "above_valence_band_eV": null, "below_conduction_band_eV": null}]}, "ground_state": {"method": "r²SCAN", "program": "our DFT code", "energy_above_hull_meV_per_atom": 0, "magnetic_order": "none"}, "notes_on_the_results": {"notes": ["VASP then ran HSE06 on four of the defect's structures and on the perfect cell, with the atoms held. Those are the states that were stable in r²SCAN or might become so, and the hybrid hasn't tested any other charge. The valence-band top is the perfect cell's highest level, moved by r²SCAN's step from its k-point to the true top, and the gap of 2.6 eV is HSE06's by our DFT code.", "The study in r²SCAN has these doubts. At a charge of 0 the search has probably missed a triplet, which lay about 0.4 eV lower in other runs of ours on this defect in SiC, so its spin, energy and levels aren't settled. That charge may be the lowest in mid-gap, so the energy there isn't settled. The hybrid ran only on its structures, so a level beside a charge of 0 isn't settled here either.", "As the Fermi level rises through the gap, the defect's charge seems to go from +2 to +1, then 0. (+2/+1) lies 0.89 eV above the valence-band top and 1.72 eV below the conduction-band bottom. (+1/0) isn't settled, and came out 1.99 eV above the valence-band top and 0.61 eV below the conduction-band bottom. No negative state was found to be stable in the gap (though the crossing (0/−1) lies only 0.07 eV inside the conduction band).", "Counting from the valence-band top, the study from r²SCAN's energies, in the same gap, has (+2/+1) at 0.99 eV; (+1/0) at 2.13 eV. Not all of that study's levels are settled.", "At a charge of +2, it has 1 C at 1.28 Å. At a charge of +1, with one unpaired electron and 50% of the atoms' spin on one C, it has 1 C at 1.32 Å. At a charge of 0, it has 1 C at 1.37 Å.", "At a charge of +2, HSE06 leaves a force of 1.4 eV/Å, net of any in the perfect cell, on an atom, so that state might gain up to some tenths of an eV by relaxing.", "HSE06 often makes so wide a gap too narrow, by a few tenths of an eV or, in the widest, by over 2 eV, so levels may lie further from one edge or both than is given, and one just inside the true gap may be missed."], "on_the_method": {"known_error": "This sort of defect wasn't checked systematically, but donors' levels deeper than 0.1 eV were 0.3 eV from measured ones on average, and anion vacancies' 0.5 eV."}}, "run_times": {"this_property": ["Our DFT code, r²SCAN single point (16 atoms, 64 k-points): 6 s on 4 vCPUs (Intel Xeon 6975P-C).", "Our DFT code, HSE06 single point with band energies (16 atoms, 64 k-points, bands at 1 k-point): 32 s on 16 vCPUs (Intel Xeon).", "Our DFT code, r²SCAN single point with band energies (16 atoms, 121 k-points, bands at 4 k-points): 5 s on 4 vCPUs (AMD EPYC 9R45).", "Our DFT code, r²SCAN DFPT Γ-point phonons, permittivity and Born charges with their ground state (16 atoms, 64 k-points, further k-points of its own for the field's response): 25 s on 16 vCPUs (AMD EPYC).", "pydefect, finite-size charge corrections, 34 runs: 2 to 4 s each on 4 vCPUs, summing to 86 s.", "Its runs, timed or not, include those on the perfect crystal, and the semilocal search for the defect's structures."]}}